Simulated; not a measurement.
{"formula": "C16H36I8N4O4Pb3", "space_group": "P-1", "property": "relaxed structure and formation energy", "method": {"name": "r²SCAN+rVV10", "program": "our DFT code", "known_error": "On molecular and organic crystals with hydrogen in our tests, none with a Hubbard U, it put 14 formation energies 0.1 eV per atom below their measured enthalpies, and made volumes 5% too small, on average. Its competing phases and elements may have used any of our builds. Put on one zero, their energies agreed within 0.13 meV per atom in nine of ten, but about one magnetic run in fifty ended in another state."}, "notes": ["The values with spin–orbit coupling rest on a further run, with no atom moved. All the others leave it out. In our tests on six compounds, our DFT code and VASP differed by 0.01 eV per atom on average in the coupling's effect on the formation energy.", "The hull is built from a list of measured and predicted phases of these elements, in the same method. Most of those were relaxed by a learned potential and then loosely by DFT, which in a few left the potential's cell as it was.", "Without spin–orbit coupling, which lowers free atoms of Tl, Pb, Bi and Po, the cohesive energy is too high.", "The formation energy leaves out zero-point energy, which matters with so much hydrogen, and in our tests those of compounds rich in N–H bonds lay 0.06 to 0.19 eV per atom below their measured enthalpies.", "An organic compound can lie far above the hull and still keep, since its bonds change only over high barriers.", "The groups are judged by their atoms' distances, and leave out bonds to metals.", "A label such as N1 counts that element's sites, in the structure's order.", "The formation energy is relative to N₂ molecules, H₂ molecules, fcc Pb, graphite, O₂ molecules and solid I₂.", "Our list of phases has no other structure of this formula, so none was compared.", "The gap in r²SCAN+rVV10 is typically 20 to 30% too narrow, by our tests.", "With spin–orbit coupling a gap in r²SCAN+rVV10 is usually too narrow, so it needn't be nearer the real one than the gap without."], "caution": "Some of these results are doubtful; see the notes after them.", "values": {"formation_energy_eV_per_atom": -0.337, "energy_above_hull_meV_per_atom": 136, "cohesive_energy_eV_per_atom": 3.98, "band_gap_eV": 3.45, "gap_is_direct": false, "least_direct_gap_eV": 3.5, "density_g_per_cm3": 3.34, "volume_Å3_per_atom": 13.88, "magnetic_order": "none", "formation_energy_with_spin_orbit_eV_per_atom": -0.325, "band_gap_with_spin_orbit_eV": 2.73, "least_direct_gap_with_spin_orbit_eV": 2.75, "covalent_groups_of_non_metals_per_formula_unit": {"C10H22N2O2": 1, "C3H7NO": 2}, "dimensions_of_bonding": 2, "is_polar": false, "nearest_neighbours_Å": {"N–H": 1.07, "H–C": 1.09, "C–O": 1.25, "N–C": 1.32, "Pb–O": 2.72, "H–I": 2.9, "Pb–I": 3.14}, "neighbours": {"N1": "1 H at 1.07 Å and 3 C (1 at 1.49 and 2 at 1.50 Å)", "N2": "3 C (1 at 1.32 and 2 at 1.45 Å)", "H1, H2, H3, H4, H5, H6, H7, H8, H9, H10, H11, H12, H14, H15, H16, H17 and H18": "1 C at 1.09 to 1.10 Å", "H13": "1 N at 1.07 Å, facing 1 O at 1.59 Å (N–H···O 160°)", "Pb1": "6 I (2 at 3.20, 2 at 3.24 and 2 at 3.32 Å) [PbI₆ octahedron, angles 81 to 99°]", "Pb2": "1 O at 2.72 Å and 5 I at 3.14 to 3.30 Å", "C1 and C3": "2 H at 1.09 to 1.10 Å (109° apart), 1 O at 1.43 Å and 1 C at 1.51 Å (O–C–C 110 to 111°)", "C2, C5 and C6": "2 H at 1.09 Å (109 to 110° apart), 1 N at 1.49 to 1.50 Å and 1 C at 1.51 to 1.52 Å (N–C–C 110°)", "C4 and C8": "3 H at 1.09 Å and 1 N at 1.45 Å", "C7": "1 H at 1.09 Å, 1 O at 1.25 Å and 1 N at 1.32 Å (O–C–N 124°)", "O1": "2 C at 1.43 Å (110° apart) and 1 Pb at 2.72 Å", "O2": "1 C at 1.25 Å", "I1 and I3": "1 H at 2.90 to 3.09 Å (bonded to another atom) and 2 Pb at 3.14 to 3.30 Å (Pb–I–Pb 78 to 85°)", "I2": "2 Pb at 3.19 and 3.32 Å (75° apart)", "I4": "3 H (1 at 2.91, 1 at 2.96 and 1 at 3.04 Å) (bonded to other atoms) and 2 Pb at 3.24 and 3.27 Å (Pb–I–Pb 75°)"}, "shortest_distances_of_other_pairs_Å": {"Pb–C": 3.55, "Pb–Pb": 3.98}, "lowest_mixture_of_other_formulas": [{"formula": "NH4I", "space_group": "P4/nmm", "share_of_atoms": 0.338, "formation_energy_eV_per_atom": -0.499, "structure_is_from": "the Materials Project"}, {"formula": "CH4", "space_group": "I-43m", "share_of_atoms": 0.246, "formation_energy_eV_per_atom": -0.258, "structure_is_from": "the Materials Project"}, {"formula": "C", "share_of_atoms": 0.176}, {"formula": "Pb(OH)I", "space_group": "Pnma", "share_of_atoms": 0.113, "formation_energy_eV_per_atom": -1.067, "structure_is_from": "the Materials Project"}, {"formula": "H2O", "space_group": "R-3", "share_of_atoms": 0.085, "formation_energy_eV_per_atom": -1.067, "structure_is_from": "the Materials Project"}, {"formula": "PbI2", "space_group": "P6_3mc", "share_of_atoms": 0.042, "formation_energy_eV_per_atom": -0.732, "structure_is_from": "the Materials Project"}], "energy_above_that_mixture_meV_per_atom": 136}, "structure": {"cell": {"a": 9.1, "b": 10.083, "c": 12.058, "alpha": 66.56, "beta": 76.84, "gamma": 88.65}, "sites": [["N", "2i", 0.3449, 0.8477, 0.583], ["N", "2i", 0.4572, 0.2928, 0.0483], ["H", "2i", -0.0164, 0.6933, 0.706], ["H", "2i", 0.1471, 0.8804, 0.5166], ["H", "2i", 0.1397, 0.9244, 0.6478], ["H", "2i", 0.1311, 0.6645, 0.7859], ["H", "2i", 0.2288, 0.3308, 0.0911], ["H", "2i", 0.3523, 0.4193, 0.1402], ["H", "2i", 0.3493, 0.4827, 0.9797], ["H", "2i", 0.3553, 0.5048, 0.5945], ["H", "2i", 0.3477, 0.5575, 0.7203], ["H", "2i", 0.3514, 0.0731, 0.519], ["H", "2i", 0.3703, 0.7618, 0.4472], ["H", "2i", 0.3788, 0.8399, 0.895], ["H", "2i", 0.378, 0.8184, 0.669], ["H", "2i", 0.4148, 0.0078, 0.4008], ["H", "2i", 0.4458, 0.8206, 0.0594], ["H", "2i", 0.363, 0.218, 0.9398], ["H", "2i", 0.4898, 0.6417, 0.1453], ["H", "2i", 0.4803, 0.2701, 0.4738], ["Pb", "1a", 0, 0, 0], ["Pb", "2i", 0.0147, 0.3402, 0.6818], ["C", "2i", 0.106, 0.6959, 0.6944], ["C", "2i", 0.176, 0.8465, 0.6067], ["C", "2i", 0.3198, 0.5875, 0.6299], ["C", "2i", 0.3403, 0.3873, 0.0664], ["C", "2i", 0.3977, 0.7324, 0.5373], ["C", "2i", 0.4189, 0.9935, 0.4946], ["C", "2i", 0.4587, 0.7672, 0.8709], ["C", "2i", 0.5278, 0.7398, 0.0602], ["O", "2i", 0.1598, 0.5921, 0.6444], ["O", "2i", 0.4665, 0.7444, 0.7753], ["I", "2i", 0.0509, 0.6687, 0.0479], ["I", "2i", 0.1877, 0.957, 0.2166], ["I", "2i", 0.231, 0.4385, 0.3976], ["I", "2i", 0.2812, 0.1228, 0.7577]], "relaxed_in": "r²SCAN+rVV10", "before_relaxation": {"source": "a measured one from the Crystallography Open Database", "space_group": "P-1", "cell": {"a": 9.413, "b": 9.941, "c": 12.019, "alpha": 66.53, "beta": 76.86, "gamma": 86.97}, "sites": [["N", "2i", 0.3555, 0.8461, 0.5845], ["N", "2i", 0.4602, 0.2872, 0.0456], ["H", "2i", 0.026, 0.6938, 0.7188], ["H", "2i", 0.1556, 0.8774, 0.5405], ["H", "2i", 0.1593, 0.911, 0.657], ["H", "2i", 0.1633, 0.6636, 0.7773], ["H", "2i", 0.251, 0.3135, 0.0626], ["H", "2i", 0.3211, 0.3791, 0.1377], ["H", "2i", 0.3453, 0.4609, 0.9928], ["H", "2i", 0.3624, 0.514, 0.5851], ["H", "2i", 0.3648, 0.5585, 0.6962], ["H", "2i", 0.3657, 0.0669, 0.5257], ["H", "2i", 0.3723, 0.7613, 0.451], ["H", "2i", 0.3792, 0.8193, 0.8916], ["H", "2i", 0.3872, 0.8188, 0.6563], ["H", "2i", 0.4095, 0.0142, 0.4159], ["H", "2i", 0.411, 0.8007, 0.0594], ["H", "2i", 0.4246, 0.196, 0.9349], ["H", "2i", 0.481, 0.6568, 0.1361], ["H", "2i", 0.4925, 0.2729, 0.4871], ["Pb", "1a", 0, 0, 0], ["Pb", "2i", 0.0201, 0.3442, 0.6834], ["C", "2i", 0.1318, 0.6937, 0.6998], ["C", "2i", 0.1916, 0.8444, 0.6162], ["C", "2i", 0.3321, 0.5872, 0.6192], ["C", "2i", 0.3344, 0.366, 0.061], ["C", "2i", 0.4021, 0.733, 0.5291], ["C", "2i", 0.4189, 0.9942, 0.4997], ["C", "2i", 0.4582, 0.7658, 0.8727], ["C", "2i", 0.498, 0.746, 0.063], ["O", "2i", 0.1783, 0.5912, 0.6448], ["O", "2i", 0.4758, 0.7518, 0.7767], ["I", "2i", 0.0541, 0.6697, 0.0467], ["I", "2i", 0.1677, 0.9464, 0.2272], ["I", "2i", 0.2093, 0.4151, 0.4042], ["I", "2i", 0.2714, 0.1283, 0.7706]]}}, "measured": ["Measured at an unlisted temperature: a = 9.413 Å, b = 9.941 Å, c = 12.019 Å, α = 66.53°, β = 76.86° and γ = 86.97° (Li et al., Dalton transactions, 2010; COD 7026724). The relaxed volume is 1.8% smaller. In the measured cell, the relaxed fractional coordinates put every atom but H within 0.30 Å of its measured place, and every H within 0.61 Å. A measured place of H is often rough, above all where it was found with X-rays, which hardly see H and put it too near the atom that it is bonded to."], "notes_on_the_results": {"notes": ["DFT reaches this structure both by itself and after a learned potential has taken the relaxation's first steps. No distortion of lower symmetry was looked for, except any that an order of spins or orbitals brings, so the crystal may be unstable against one.", "Through its 6 I, Pb1 shares faces with 2 Pb. Through its 1 O and 5 I, Pb2 shares a face with 1 Pb, and an edge with 1 Pb. That count leaves out N and C.", "The strongest bonds, judged by their lengths, form layers and separate C₃H₇ON groups, and the shortest contact between those is H–O at 1.59 Å. Between atoms other than H it is N–O at 2.62 Å.", "No moments survive from a start with parallel spins.", "The band gap is indirect, from the zone-boundary point k = (0.5, 0.5, 0.5) to the zone-boundary point k = (0, 0.5, 0). The least direct gap lies at the zone-boundary point k = (0.5, 0.5, 0.5). Here k is in the reciprocal axes of the conventional cell.", "Its band edges weren't searched for again with spin–orbit coupling, so its gap with that may be too wide."]}, "run_times": {"relaxation_and_ground_state": ["The learned potential PET-MAD, first guess at the structure, which DFT may not use (71 atoms): 49 s on 4 vCPUs (AMD EPYC).", "Our DFT code, r²SCAN+rVV10 single point, 3 runs (71 atoms): from 12 s (8 k-points) to 31 s (12 k-points, spin-polarised) on 16 vCPUs (AMD EPYC), summing to 63 s.", "Our DFT code, r²SCAN+rVV10 relaxation, 3 runs (71 atoms): from 39 s (48 k-points, 2 steps) to 69 s (12 k-points, 14 steps) on 16 vCPUs (AMD EPYC), summing to 2.8 min.", "Our DFT code, r²SCAN+rVV10 single point with band energies, 3 runs (71 atoms, 12 k-points): from 39 s (bands at 46 k-points) to 57 s (bands at 77 k-points) on 16 vCPUs (AMD EPYC), summing to 2.3 min.", "Our DFT code, r²SCAN+rVV10+SOC single point with band energies (71 atoms, 8 k-points, bands at 13 k-points): 47 s on 16 vCPUs (AMD EPYC).", "Together these used 1.9 vCPU-hours."]}}